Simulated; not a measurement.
{"film": "amorphous In–Ga–Zn oxide (In:Ga:Zn = 2:1:3)", "defect": "one added H", "method": "Plane-wave PAW DFT in VASP 6.6.1, with the potentials In_d, Ga_d_GW, Zn, O and H, at 450 eV, in a periodic amorphous cell of about 72 metal atoms, made self-consistent at the one k-point (¼, ¼, ¼). Each run begins with a rough one in PBEsol, which in a charged cell gives a BRMIX warning, as it starts from neutral atoms. Every run is a single point at a structure that r²SCAN relaxed in our DFT code, in a cell that a learned potential had quenched. A defect's structure is a minimum from a search about one site. It needn't be the lowest there, nor its charge the stable one. The cell has one defect for about 100 O, and a uniform background cancels any charge. Its O are matched to the perfect film's by the least movement, which also names any vacant site, and a distance from the defect is from the nearest of that site and its H. r²SCAN and LAK are meta-GGAs, and HSE06 is a screened hybrid. A shift is a core electron's binding energy, as XPS sees it, less its element's mean in the perfect cell. An initial-state shift has no hole, and is that of the depth of r²SCAN's 1s level, for the metals too. A shift with the hole comes from the cost in total energy of taking an electron from one atom's O 1s, In 3d, Ga 2p or Zn 2p shell and out of the cell, while the valence electrons relax, without spin, and the atoms and the other core electrons are held. That cost less the 1s level's depth is set against its mean over eight O, or two atoms of that metal, drawn at random from the perfect cell, and the difference is added to the initial-state shift. A defect's cell is aligned with the perfect one on the levels of the half of the atoms that lie furthest from the defect. The atoms described are any hydroxyl's O, the nearest metal to any H on metal and, where electrons are trapped, the nearby metal or pair of metals whose spheres gain most s electrons in r²SCAN. Beside an H, those must also match the metals that hold the electrons in our DFT code. If that leaves no O or no metal, the most changed one is added, which is that within 4 Å whose 1s level the defect moves most, up or down. In, Ga and Zn count as bonded to O within 2.65, 2.35 and 2.5 Å, and to H within 2.45, 2.2 and 2.25, and H to O within 1.3.", "film's_making": "The film is modelled by 7 cubic, periodic and stoichiometric cells of 162 atoms, with no surface and no hydrogen of their own. A learned potential cooled each from a melt, at 10 K/ps from 1,900 to 700 K, at no pressure. 3 more of this film's cells were dropped for beginning to crystallise. r²SCAN relaxed the cells to zero pressure, though a cube keeps a shear stress of about 1 GPa, and aged them: it put a vacancy (neutral, and +2) or a proton at each O, or a hydride beside each metal atom, relaxed, undid that and relaxed again, and kept any form that was over 0.04 eV lower with no O–O or metal–metal bond. A wider search can still find lower ones. A sputtered or ALD film isn't made so, and its structure may differ.", "known_errors": "An initial-state shift can have the wrong sign beside a defect: in our first 450 or so defects, r²SCAN's hole added 0.4 to 1.0 eV at a hydroxyl, and took 0.3 to 1.0 eV from a metal with trapped electrons, 0.2 ± 0.1 from a hydride's metal and 0.1 ± 0.2 from an O beside a vacancy. Beside a charged defect that was alone, with no free carriers, the shifts would be roughly 0.2 eV higher for each positive charge and lower for each negative one, which can be 100% of them, and that isn't added. The few drawn atoms leave the zero of the shifts with a hole unsure by about 0.04 eV, or 8% of a shift of 0.5 eV. In five defects' cells, a cutoff of 600 eV or four k-points moved r²SCAN's shifts by at most 0.01 eV, or 2% of their mean size. Between gases, such shifts were within about 5% of those of PySCF with all electrons, though each metal had only two or three gases. No larger cell was tried, and no second code has repeated a film.", "lab_check": "Against hydroxyls' measured O 1s shifts in eight crystalline hydroxides and oxyhydroxides, r²SCAN's were 14% (0.16 eV) off on average, mostly too small, which passes our bar of 25%. LAK's and HSE06's were 12% off. In amorphous InGaZnO₄, ZnGa₂O₄ and ZnAl₂O₄, seven separations of O 1s from a metal's line, less the same in that metal's own oxide, were 92% (0.23 eV) off in r²SCAN, which misses that bar, though the sources themselves scatter by 0.1 to 0.3 eV. The shifts of metal–metal bonds in GaSe and InSe had the right sign and were 33% too small, but are too few for a test. No shift at a vacancy or a hydride was checked.", "series": "XPS shifts: added H atoms in amorphous In–Ga–Zn oxide (In:Ga:Zn = 2:1:3)", "cell": {"name": "cell 3, site 151", "atoms_with_no_defect": "In24 Ga12 Zn36 O90", "side_Å": 12.69, "film's_density_g/cm³": 6.06}, "charge": "−1", "hydrogen_is": "H on metal", "atoms_within_4_Å_of_the_defect_or_described_below,_by_their_numbers_in_this_cell,_xyz_in_Å": "H 162: 0.00 0.00 0.00; Zn 68: 1.46 0.42 -0.53; In 21: -0.95 -0.44 1.53; O 78: -1.21 -0.23 -2.05; O 120: 1.13 -1.25 2.06; O 76: 1.04 2.15 -1.38; O 110: -2.10 -2.07 0.42; O 77: -0.62 1.35 2.61; O 151: -2.87 0.54 0.72; In 1: -0.68 1.67 -2.47; O 125: 2.36 -0.54 -2.03; O 111: 3.13 0.64 0.54; In 16: -3.04 -0.74 -1.10; Zn 67: 0.90 3.40 0.15; Zn 39: 2.87 -0.30 2.23; In 0: 1.45 -3.22 1.44; O 153: -1.59 -1.49 3.22; In 12: -2.80 2.64 0.65; Zn 59: -1.01 -1.47 -3.48; O 141: -2.37 2.63 -1.67", "about_this_form": ["This form came from a search for H on metal, which usually isn't the lowest at this charge: in r²SCAN a hydroxyl beside a metal–metal bond is often lower."], "atoms": [{"line": "O 1s of atom 120", "is": "the most changed O within 4 Å", "neighbours_(and_how_many_O_each_metal_has)": "Zn at 1.98 Å (4 O), In at 2.08 Å (5 O), Zn at 2.28 Å (5 O), In at 2.30 Å (5 O)", "from_the_defect_Å": 2.66, "in_the_perfect_film": "Zn at 1.95 Å (4 O), In at 2.11 Å (5 O), In at 2.12 Å (5 O)", "moved_from_there_Å": 1.06, "initial-state_shift_in_r²SCAN_eV": -0.3, "of_which_the_change_from_the_perfect_film_eV": -0.55, "shift_with_the_hole_eV": {"r²SCAN": -0.56, "LAK": -0.56, "HSE06": -0.57}}, {"line": "Zn 2p of atom 68", "is": "the nearest metal to an H on metal", "neighbours": "O at 1.98, 1.99 and 2.00 Å; H at 1.61 Å; nearest metal Zn at 2.71 Å", "from_the_defect_Å": 1.61, "in_the_perfect_film": "O at 1.94, 1.95, 2.01 and 2.14 Å; nearest metal Zn at 2.74 Å", "moved_from_there_Å": 0.31, "initial-state_shift_in_r²SCAN_eV": 0.45, "of_which_the_change_from_the_perfect_film_eV": 0.4, "shift_with_the_hole_eV": {"r²SCAN": 0.16, "LAK": 0.09, "HSE06": 0.15}}], "other_atoms_within_4_Å": {"columns": "the atom (and its neighbours), its distance from the defect in Å, its initial-state shift in r²SCAN, and the change in that from the perfect film, in eV", "rows": ["In 21 (5 O and 1 H, was 5 O) 1.85 -0.16 0.02", "O 78 (In2Zn) 2.39 -0.44 -0.21", "O 76 (InZn3, was InZn2) 2.76 0.11 0.20", "O 110 (In3Ga) 2.98 -0.03 0.01", "O 77 (In2Zn) 3.01 -0.68 -0.16", "O 151 (In3Ga, was In3) 3.01 -0.14 -0.11", "In 1 (4 O) 3.06 0.07 0.01", "O 125 (In2Zn2) 3.16 0.05 0.05", "O 111 (Zn4) 3.24 0.19 -0.24", "In 16 (6 O) 3.31 -0.17 -0.02", "Zn 67 (4 O) 3.52 -0.14 0.09", "Zn 39 (4 O, was 3 O) 3.64 0.10 -0.71", "In 0 (5 O) 3.81 -0.02 -0.26", "O 153 (InZn2) 3.89 -0.53 -0.20", "In 12 (6 O) 3.91 0.14 -0.01", "Zn 59 (4 O) 3.91 -0.18 -0.05", "O 141 (In3Zn) 3.91 0.10 0.06"]}, "initial-state_shifts_in_r²SCAN_of_the_cell's_90_O": {"mean_change_from_the_perfect_film_of_the_10_within_4_Å_eV": -0.11, "greatest_eV": {"here": 0.73, "at_the_same_sites_in_the_perfect_film": 0.71}, "number_over_+0.8_eV": {"here": 0, "at_the_same_sites_in_the_perfect_film": 0}}, "rough_addition_to_the_shifts_beside_the_defect_if_it_were_alone,_with_no_background_or_free_carriers,_as_a_point_charge_in_the_film's_calculated_static_permittivity_eV": -0.18, "mean_seconds_for_one_hole_on_16_vCPUs,_with_the_last_two_starting_from_r²SCAN's_orbitals": {"the start in PBEsol": 184, "r²SCAN": 317, "LAK": 406, "HSE06": 2306}, "run_times": ["r²SCAN ground state, with core levels and field gradients, in VASP, 2 runs (162 to 163 atoms): 636 to 637 s each on 16 vCPUs (AMD EPYC, Intel Xeon).", "single points with a core hole in r²SCAN, then LAK, then HSE06, in VASP, 2 runs (163 atoms): 2,712 to 3,717 s each on 16 vCPUs (AMD EPYC).", "LAK ground state, with core levels and field gradients, in VASP (163 atoms): 529 s on 16 vCPUs (AMD EPYC).", "HSE06 ground state, with core levels and field gradients, in VASP (163 atoms): 3,788 s on 16 vCPUs (AMD EPYC)."]}